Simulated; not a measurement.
{"formula": "Ag2ZrF6", "space_group": "P4_2/mnm", "property": "electronic permittivity and Born charges", "method": {"name": "HSE06 perturbation theory, with the ions held, on the structure from r²SCAN", "program": "dft", "known_error": "In our tests of HSE06 on 19 crystals without moments, the electronic permittivity was typically 2% from the measured one, and at worst 35% too low."}, "notes": ["The indices and the reflectance, at normal incidence, hold well below the gap and above the vibrations, and the polarisability is by Clausius and Mossotti's relation. A single permittivity is a mean over directions, and the single index and the reflectance follow from the mean electronic permittivity. The principal indices are listed lowest first, and the birefringence is their spread.", "Tensors have x along a and y in the plane of a and b, and a Born tensor is that of the atom at its site's listed position, with a row for each direction of the field. An element's sites are numbered in the structure's order.", "The structure's stability wasn't tested in HSE06.", "The remaining notes are on the crystal's structure and ground state.", "r²SCAN puts Cu's and Ag's filled d levels too high, so such a compound's gap is typically 1 to 2 eV too narrow, and can close."], "caution": "The crystal's structure or ground state is in some doubt; see the notes after the results.", "values": {"electronic_permittivity": 2.31, "refractive_index": 1.52, "principal_refractive_indices": [1.512, 1.512, 1.536], "birefringence": 0.024, "reflectance_below_the_gap": 0.043, "electronic_polarisability_Å3_per_formula_unit": 10.9, "electronic_permittivity_tensor": [[2.29, 0, 0], [0, 2.29, 0], [0, 0, 2.36]], "born_charges_e": [{"site": "Ag", "mean": 1.38, "tensor": [[1.34, 0.14, 0], [0.14, 1.34, 0], [0, 0, 1.46]]}, {"site": "Zr", "mean": 4.75, "tensor": [[4.67, 0.23, 0], [0.23, 4.67, 0], [0, 0, 4.89]]}, {"site": "F1", "mean": -1.26, "tensor": [[-1.44, -0.81, 0], [-0.81, -1.44, 0], [0, 0, -0.9]]}, {"site": "F2", "mean": -1.25, "tensor": [[-1.12, -0.49, -0.35], [-0.49, -1.12, -0.35], [-0.35, -0.35, -1.51]]}]}, "structure": {"cell": {"a": 5.303, "c": 10.72}, "sites": [["Ag", "4e", 0, 0, 0.337], ["Zr", "2a", 0, 0, 0], ["F", "4f", 0.2686, 0.2686, 0], ["F", "8j", 0.3159, 0.3159, 0.3622]], "relaxed_in": "r²SCAN", "starting_structure": "a calculated one from the Alexandria database"}, "ground_state": {"method": "r²SCAN", "program": "dft", "energy_above_hull_meV_per_atom": 53, "magnetic_order": "none"}, "notes_on_the_results": {"notes": ["The remaining notes are on the crystal's structure and ground state.", "The crystal lies 53 meV per atom above another structure of this formula, one built by analogy with a form of K₂ZrF₆, in space group C2/c."]}, "run_times": {"this_property": ["HSE06 single point (18 atoms, 16 k-points): 10 s on 16 vCPUs (AMD EPYC).", "HSE06 DFPT permittivity and Born charges with their ground state (18 atoms, 16 k-points, further k-points of its own for the field's response): 41 s on 16 vCPUs (AMD EPYC).", "Together these used 14 vCPU-minutes."]}}